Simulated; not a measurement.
{"formula": "Mg6HgCd2", "space_group": "P-62m", "property": "plasma frequency and Fermi velocity", "method": {"name": "r²SCAN", "program": "The DFT code and BoltzTraP2 26.3.1", "known_error": "In our tests on 28 metals, its plasma frequencies missed the measured ones by 13% in the median and were mostly too high, most of all in the magnets Fe and FeSn, at 1.7 and 2.6 times the measured."}, "notes": ["BoltzTraP2 interpolated the bands from 1568 irreducible k-points. The sums over the Fermi surface are at 300 K, without spin–orbit coupling. The plasma frequency is Drude's, unscreened. All electrons are taken to have one mean free path λ, which isn't calculated. Correlations that make electrons heavier are left out."], "structure": {"cell": {"a": 8.171, "c": 3.322}, "sites": [["Mg", "3f", 0.3717, 0, 0], ["Mg", "3g", 0.7139, 0, 0.5], ["Hg", "1a", 0, 0, 0], ["Cd", "2d", "1/3", "2/3", 0.5]], "relaxed_in": "r²SCAN", "starting_structure": "a calculated one from the Alexandria database"}, "values": {"plasma_frequency_eV": 5.45, "rms_fermi_velocity_1e5_m_per_s": 9.32, "resistivity_times_mean_free_path_1e-16_ohm_m2": 16.6, "lowest_plasma_frequency_eV": 5.24, "highest_plasma_frequency_eV": 5.85, "resistivity_times_mean_free_path_along_best_axis_1e-16_ohm_m2": 15.1, "resistivity_times_mean_free_path_along_worst_axis_1e-16_ohm_m2": 17.4}, "ground_state": {"method": "r²SCAN", "program": "dft", "energy_above_hull_meV_per_atom": 0, "magnetic_order": "none"}, "notes_on_the_results": {"notes": ["The plasma frequency is 5.24 eV in the ab plane and 5.85 along c, with a root mean square of 5.45. On their own k-mesh, these sums have 0.28 states per eV and atom at the Fermi level.", "The resistivity times λ is 17.4 × 10⁻¹⁶ Ω m² in the ab plane and 15.1 along c, with a harmonic mean of 16.6."]}, "run_times": {"this_property": ["r²SCAN single point with band energies (9 atoms, 300 k-points, bands at 56 k-points): 13 s on 4 vCPUs (AMD EPYC).", "r²SCAN single point with band energies, 8 runs (9 atoms, 300 k-points): from 6 s (bands at 110 k-points) to 28 s (bands at 1,568 k-points) on 16 vCPUs (AMD EPYC), summing to 1.8 min.", "BoltzTraP2, band interpolation and Boltzmann transport, 5 runs (9 atoms, 8 bands): from 14 s (56 irreducible k-points) to 31 s (1,568 irreducible k-points) on 4 vCPUs (Intel Xeon), summing to 91 s.", "Together these used 36 vCPU-minutes."]}}